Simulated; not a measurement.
{"formula": "Sr15Pd5O24", "space_group": "R32", "property": "magnetic ground state among collinear orders", "method": {"name": "r²SCAN", "program": "dft", "known_error": "On insulators without a U in our tests, it told rightly whether a magnet has a net moment or is an antiferromagnet in 124 of 135, missed measured ordered moments by 0.4 μB on average, and gave an order to 9 of 22 that really have none. Its competing phases and elements may have used any of our builds. Put on one zero, their energies agreed within 0.13 meV per atom in nine of ten, but about one magnetic run in fifty ended in another state."}, "notes": ["The moments are spins alone, and a site's is that within a sphere whose radius is about 0.4 of its atom's shortest bond.", "A label such as Pd1 counts that element's sites, in the structure's order."], "caution": "Some of these results are doubtful; see the notes after them.", "values": {"magnetic_order": "antiferromagnetic", "kind_of_order_is_decided_in_this_method": true, "net_moment_μB_per_formula_unit": 0.0, "site_moments_μB": {"Pd1": [1.18, -1.18], "O3": [0.12, -0.12]}, "list_of_orders": [{"order": "the ground state's order (spins opposed in all of the Pd1–Pd1 pairs at 9.66 Å)", "energy_meV_per_magnetic_atom": -4.1}, {"order": "spins opposed in 2/3 of the Pd1–Pd1 pairs at 9.66 Å", "energy_meV_per_magnetic_atom": -2.7}, {"order": "spins opposed in 1/3 of the Pd1–Pd1 pairs at 9.66 Å", "energy_meV_per_magnetic_atom": -1.3}, {"order": "parallel spins", "energy_meV_per_magnetic_atom": 0}]}, "structure": {"cell": {"a": 9.685, "c": 23.644}, "sites": [["Sr", "3a", 0, 0, 0], ["Sr", "6c", 0, 0, 0.2508], ["Sr", "9d", 0.3694, 0, 0], ["Sr", "9e", 0.3605, 0, 0.5], ["Sr", "18f", 0.002, 0.631, 0.2474], ["Pd", "3b", 0, 0, 0.5], ["Pd", "6c", 0, 0, 0.1254], ["Pd", "6c", 0, 0, 0.3763], ["O", "18f", 0.0239, 0.1854, 0.9247], ["O", "18f", 0.0247, 0.842, 0.1755], ["O", "18f", 0.0287, 0.1781, 0.4284], ["O", "18f", 0.0275, 0.8422, 0.6736]], "relaxed_in": "r²SCAN", "starting_structure": "a calculated one from the Materials Project"}, "ground_state": {"method": "r²SCAN", "program": "dft", "energy_above_hull_meV_per_atom": 20}, "notes_on_the_results": {"notes": ["By their coarse meshes of k-points, the list's energies can be several meV off.", "Another structure of this formula, one from the Materials Project in space group C2, lies 17 meV per atom below the crystal.", "Spins are opposed in all of the Pd1–Pd1 pairs at 9.66 Å and in none at 9.68 Å. The spins form alternating (001) layers, 7.9 Å apart. With its spins parallel, the net moment is 2.00 μB per formula unit, which counts the spin outside the spheres too.", "This is the lowest state found from five collinear starts. The list's distances and energies, per magnetic atom, are from rougher runs with fewer k-points, on the structure relaxed from parallel spins. With the full k-points, and relaxed only where that promised a gain, this state lies 1.7 meV per magnetic atom below parallel spins. Relaxing this order promised next to no gain, so its structure is the one to which the parallel start relaxed. The list leaves out the state without moments, which lies at +709. The atoms that count as magnetic here are 1/5 of the Pd.", "Other spin states of Pd were relaxed from the one that is given, of a net 2 μB per Pd, with any net moment held. They kept its symmetry, so another distortion could lower them. The state without spin polarisation lies 734 meV per Pd higher, and has no gap, so it may well need such a distortion.", "Without a U, the gap in r²SCAN of a compound with moments on an open d shell can be several times too narrow."]}}